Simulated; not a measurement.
{"formula": "InAs", "space_group": "P4_2/mnm", "property": "refractive index and optical absorption", "method": {"name": "r²SCAN+rVV10 by independent particles, moved to HSE06's gap, without excitons, local fields, phonons or spin–orbit coupling", "program": "dft", "known_error": "In our tests on 54 crystals with direct gaps over 1.2 eV, it missed the refractive index measured below the gap by 3% on average, while Abbe numbers were about a quarter too high, and absorption near the edge was often only half the measured."}, "caution": "Some of these results are doubtful; see the notes after them.", "values": {"refractive_index_at_long_wavelengths": 3.3, "electronic_permittivity": 10.9, "refractive_index_at_589_nm": 3.55, "refractive_index_at_589_nm_by_polarisation": {"across c": 3.56, "along c": 3.53}, "birefringence_at_long_wavelengths": 0.05, "birefringence_at_589_nm": 0.033, "abbe_number": null, "onset_of_direct_absorption_at_1_per_μm_eV": 0.64, "onset_above_band_gap_eV": 0.09, "onset_of_direct_absorption_at_10_per_μm_eV": 2.29, "direct_absorption_at_589_nm_per_μm": 8.2, "efficiency_of_an_ideal_solar_cell_0.5_μm_thick_by_direct_absorption_percent": 15.8}, "measured": ["Measured on InAs (F-43m): electronic permittivity 12.25 (300 K).", "Measured on InAs (F-43m): refractive index 3.4 (infrared).", "Measured on InAs (F-43m): refractive index 3.52 (at 3444 nm).", "Measured on InAs (F-43m): refractive index 3.44 (long-wavelength electronic limit).", "Measured on InAs (F-43m): refractive index 3.5 (at 4000 nm).", "Measured on InAs (F-43m): refractive index 3.5 (approximate).", "Measured on InAs (F-43m): refractive index 3.42 (at 10000 nm, 300 K).", "Measured on InAs (zincblende, F-43m): refractive index 3.52 (298 K).", "Measured on InAs (phase not stated): refractive index 3.42 (below the gap)."], "structure": {"cell": {"a": 7.416, "c": 4.312}, "sites": [["In", "4f", 0.1775, 0.1775, 0], ["As", "4g", 0.1816, 0.8184, 0]], "relaxed_in": "r²SCAN+rVV10", "starting_structure": "a calculated one from the Alexandria database"}, "ground_state": {"method": "r²SCAN+rVV10", "program": "dft", "energy_above_hull_meV_per_atom": 78, "magnetic_order": "none"}, "notes_on_the_results": {"notes": ["Every transition is moved up by 0.29 eV, which makes the least direct gap 0.55 eV, as in HSE06. That is also its band gap.", "The transition across r²SCAN+rVV10's least direct gap, at Γ, is allowed: its Kane energy 2|p|²/m is 9.20 eV, as a mean over polarisations (14 across c and 0.00 along c). That is summed over the 2 transitions within about 0.03 eV of the lowest. Another strong transition lies only 0.08 eV higher, and isn't counted.", "Some polarisation reaches 1 per μm at 0.61 eV, and at 0.69 eV all of them do, a spread of 0.08 eV. By axis, it is first reached at 0.61 eV across c and 0.69 eV along c.", "Up to 8 eV, the mean ε₂, smoothed by 0.1 eV, has a peak of 17 at 3.4 eV.", "Light of 589 nm lies above the direct gap, so the index there is the real part of a complex one, which we haven't tested and which can change fast with the wavelength. The mean index rises by 0.4025 from 656 to 486 nm, for an Abbe number of 6.3, which doesn't count, since the crystal absorbs at or near those wavelengths.", "Sunlight (AM1.5G) offers 64.8 mA/cm² above the band gap of 0.55 eV, of which a film 500 nm thick on a mirror, with no reflection at its front, absorbs 60.3. With only the radiative loss of a perfect absorber with that gap, a film's efficiency would be 15.8%. That is as uncertain as the absorption near the edge.", "The shift exceeds the gap that it corrects, so the strength of the absorption near the edge is uncertain.", "Spin–orbit coupling, which is left out, narrows the least direct gap by 0.12 eV, and may move the onsets by as much.", "The onsets share the error of HSE06's gap. In our tests on 27 semiconductors to which it gave under 1 eV, HSE06 missed the measured gap by 0.2 eV on average.", "The remaining notes are on the crystal's structure and ground state.", "The crystal lies 78 meV per atom above another structure of this formula, a measured one (COD 1537448) in space group F-43m.", "In r²SCAN+rVV10, a gap as narrow as this crystal's is often half the real one, or less."]}, "run_times": {"this_property": ["HSE06 single point with band energies, 2 runs (8 atoms, 64 k-points): 13 s (bands at 1 k-point) and 22 s (bands at 3 k-points) on 16 vCPUs (AMD EPYC).", "r²SCAN+rVV10 single point with independent-particle optics (8 atoms, 128 k-points, 99 bands, k·p interpolation between the k-points): 50 s on 4 vCPUs (AMD EPYC).", "r²SCAN+rVV10 single point with independent-particle optics (8 atoms, 128 k-points, 1 k-point for the optics, 11 empty bands): 19 s on 4 vCPUs (AMD EPYC).", "Together these used 14 vCPU-minutes."]}}